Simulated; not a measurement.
{"material": "Al(001) on KBr(001) (rock salt structure)", "family": "metal films on oxides and halides", "design": {"metal": "Al(001)", "substrate": "KBr(001)"}, "interface": "Al(001) on KBr(001) (rock salt structure)", "metal_structure": "fcc", "model": "A clean film on a clean face, at 0 K. It is strained to a common cell with at least six of its atoms to a layer, and never to a smaller one or a multiple of that, even where the two lattices match, so it usually meets the face at many different sites. The work of adhesion is the work to part them, or twice the metal's surface energy if that is less. The contact angle follows from it by the Young–Dupré equation.", "method": "r²SCAN+rVV10 with PAW, in the DFT code. The learned potential PET-MAD searched for the face's reconstruction and the film's placing, and DFT relaxed the lowest that it found, with the ceramic's lower half held and the film's outer layers rigid. There is no dipole correction. Each material's crystal, the ceramic's surface energy and the metal's were calculated once beforehand, and aren't among this design's timed runs. The crystals are from the DFT code, and a surface energy whose method isn't given above is from the DFT code.", "check_against_measurements": {"summary": "The work of adhesion was compared with published wetting, mostly read at second hand (Harding 1970, Ogino 1973, Li 1992, Gladkikh 2015, and others). Nearly all is of liquid drops, whose works were divided by 0.78, the median ratio of the liquids' measured tensions to the calculated surface energies. On 46 pairs, changes were 0.73 J/m² off, against 0.84 for predicting none, but changes of substrate alone were no better than predicting none, and Fe, Co and Ni on silica came out about 1 J/m² too low. So the least change is supported only for a change of metal. A single contact angle, fitted to all pairs, does better, at 0.60. Pairs that reacted in the laboratory were left out, though some are allowed here, such as Ti on MgO. The angle was not scored, and the height and the barrier are unchecked. Three pairs that were found later, on Y₂O₃ and BaTiO₃, were missed by 0.4 to 0.6 J/m², and leave those figures nearly as they are. Only 16 of the listed crystals were compared, so the rest are unchecked, as are films of Sb, Bi and compounds.", "properties": {"work of adhesion": {"bar": "missed, with an error in a change of 0.73 J/m² where at most 0.45 was allowed, and 73% of signs right where 80% were needed", "least_change_taken_as_resolved": "0.8 J/m²"}}, "failed": {"a work of adhesion's change between two substrates": "an error in a change of 0.68 J/m², against a bar of 0.45 and 0.60 for predicting no change"}}, "work_of_adhesion_J_per_m2": 0.24, "work_to_part_J_per_m2": 0.24, "work_to_part_before_sides_relax_J_per_m2": 0.26, "work_to_part_by_PET_MAD_J_per_m2": 0.07, "given_back_as_sides_relax_J_per_m2": {"film": 0.01, "ceramic": 0.01}, "contact_angle_degrees": 143, "metal_surface_energy_J_per_m2": 1.2, "ceramic_surface_energy_mean_of_both_faces_J_per_m2": 0.19, "first_layer_above_highest_ceramic_atom_angstrom": 3.22, "first_layer_to_nearest_ceramic_atom": {"Al–Br": {"least_angstrom": 3.0, "mean_angstrom": 3.99, "film_atoms": 13, "film_atoms_near_the_least": 1, "near_means_within_angstrom": 0.35}, "Al–K": {"least_angstrom": 3.72, "mean_angstrom": 4.03, "film_atoms": 13, "film_atoms_near_the_least": 7, "near_means_within_angstrom": 0.35}}, "in_the_top_angstrom_of_a_cell_of_the_bare_face": "1 Br and 1 K", "area_angstrom2": 106.8, "film_principal_strains": [0.0162, 0.0162], "angle_as_laid_between_film_shortest_in_plane_bond_and_face_shortest_repeat_degrees": 29.7, "k_mesh": [3, 3, 1], "electron_barrier_with_HSE06_edges_eV": 2.82, "ceramic_HSE06_gap_on_its_mesh_eV": 5.69, "barrier_range_over_the_middle_atoms_eV": 0.28, "barrier_definition": "The bulk's HSE06 conduction edge, lined up on the electrostatic potential at the slab's middle atoms, less the slab's r²SCAN+rVV10 Fermi level. The range is the span of those atoms' line-ups. That span is between single sites of a thin, relaxed slab, and isn't the mean's error. In 173 test designs the innermost atoms alone moved the mean by at most about 0.25 eV.", "crystals": ["KBr is indexed in Fm-3m, with a = 6.537 Å, as DFT relaxed it. It started from the Crystallography Open Database's entry 9008650, which PET-MAD relaxed first."], "structure_relaxed_by_PET_MAD": {"cell_angstrom": [[4.622, 9.244, 0.0], [-9.244, 4.622, 0.0], [0.0, 0.0, 27.272]], "elements": ["Br", "Br", "Br", "Br", "Br", "K", "K", "K", "K", "K", "Br", "Br", "Br", "Br", "Br", "K", "K", "K", "K", "K", "Br", "Br", "Br", "Br", "Br", "K", "K", "K", "K", "K", "Al", "Al", "Al", "Al", "Al", "Al", "Al", "Al", "Al", "Al", "Al", "Al", "Al", "Al", "Al", "Al", "Al", "Al", "Al", "Al", "Al", "Al", "Al", "Al", "Al", "Al", "Al", "Al", "Al", "Al", "Al", "Al", "Al", "Al", "Al", "Al", "Al", "Al", "Al", "Al", "Al", "Al", "Al", "Al", "Al", "Al", "Al", "Al", "Al", "Al", "Al", "Al"], "positions_angstrom": [[-2.311, 6.929, 5.5], [-2.311, 11.551, 5.5], [-6.933, 6.929, 5.5], [2.312, 6.929, 5.5], [-2.311, 2.307, 5.5], [-4.62, 4.617, 5.517], [-4.62, 9.239, 5.517], [-4.62, 13.861, 5.517], [0.002, 4.617, 5.517], [0.002, 9.239, 5.517], [-4.622, 4.622, 8.8], [-4.622, 9.244, 8.8], [0.0, 0.0, 8.8], [-0.0, 4.622, 8.8], [-0.0, 9.244, 8.8], [-2.311, 6.933, 8.8], [-2.311, 11.555, 8.8], [-6.933, 6.933, 8.8], [2.311, 6.933, 8.8], [-2.311, 2.311, 8.8], [-2.292, 6.984, 12.029], [-2.304, 11.585, 12.662], [-6.947, 6.893, 12.025], [2.351, 6.927, 12.03], [-2.357, 2.338, 12.017], [-4.568, 4.696, 12.139], [-4.676, 9.182, 12.163], [-9.315, 4.68, 12.152], [0.002, 4.627, 12.169], [0.065, 9.203, 12.15], [1.654, 10.6, 15.736], [-1.896, 5.268, 15.753], [-4.4, 3.88, 15.807], [-0.825, 9.199, 15.806], [-3.341, 7.783, 15.737], [-5.797, 6.363, 15.735], [-8.318, 4.927, 15.804], [-2.255, 11.693, 15.454], [-4.75, 10.254, 15.804], [-7.241, 8.862, 15.763], [-0.462, 2.807, 15.764], [-6.172, 12.766, 15.741], [0.566, 6.706, 15.755], [-1.02, 0.844, 17.782], [0.051, 4.759, 17.788], [-2.434, 3.324, 17.771], [1.121, 8.67, 17.784], [-1.382, 7.241, 17.771], [-3.86, 5.829, 17.779], [-6.355, 4.388, 17.759], [-0.321, 11.164, 17.757], [-2.786, 9.755, 17.755], [-5.278, 8.311, 17.785], [-7.759, 6.896, 17.772], [-4.198, 12.218, 17.758], [-6.71, 10.812, 17.773], [1.654, 10.632, 19.777], [-1.902, 5.299, 19.777], [-4.391, 3.877, 19.777], [-0.835, 9.21, 19.777], [-3.324, 7.788, 19.777], [-5.813, 6.365, 19.777], [-8.302, 4.943, 19.777], [-2.257, 11.699, 19.777], [-4.746, 10.276, 19.777], [-7.235, 8.854, 19.777], [-0.48, 2.81, 19.777], [-6.168, 12.765, 19.777], [0.587, 6.721, 19.777], [-1.013, 0.854, 21.772], [0.054, 4.765, 21.772], [-2.435, 3.343, 21.772], [1.12, 8.676, 21.772], [-1.368, 7.254, 21.772], [-3.857, 5.832, 21.772], [-6.346, 4.41, 21.772], [-0.302, 11.165, 21.772], [-2.791, 9.743, 21.772], [-5.279, 8.321, 21.772], [-7.768, 6.899, 21.772], [-4.213, 12.232, 21.772], [-6.702, 10.81, 21.772]]}, "structure_relaxed_by_DFT": {"cell_angstrom": [[4.622, 9.244, 0.0], [-9.244, 4.622, 0.0], [0.0, 0.0, 27.272]], "elements": ["Br", "Br", "Br", "Br", "Br", "K", "K", "K", "K", "K", "Br", "Br", "Br", "Br", "Br", "K", "K", "K", "K", "K", "Br", "Br", "Br", "Br", "Br", "K", "K", "K", "K", "K", "Al", "Al", "Al", "Al", "Al", "Al", "Al", "Al", "Al", "Al", "Al", "Al", "Al", "Al", "Al", "Al", "Al", "Al", "Al", "Al", "Al", "Al", "Al", "Al", "Al", "Al", "Al", "Al", "Al", "Al", "Al", "Al", "Al", "Al", "Al", "Al", "Al", "Al", "Al", "Al", "Al", "Al", "Al", "Al", "Al", "Al", "Al", "Al", "Al", "Al", "Al", "Al"], "positions_angstrom": [[-2.311, 6.929, 5.5], [-2.311, 11.551, 5.5], [-6.933, 6.929, 5.5], [2.312, 6.929, 5.5], [-2.311, 2.307, 5.5], [-4.62, 4.617, 5.517], [-4.62, 9.239, 5.517], [-4.62, 13.861, 5.517], [0.002, 4.617, 5.517], [0.002, 9.239, 5.517], [-4.622, 4.622, 8.8], [-4.622, 9.244, 8.8], [0.0, 0.0, 8.8], [0.0, 4.622, 8.8], [0.0, 9.244, 8.8], [-2.311, 6.933, 8.8], [-2.311, 11.555, 8.8], [-6.933, 6.933, 8.8], [2.311, 6.933, 8.8], [-2.311, 2.311, 8.8], [-2.294, 6.977, 12.034], [-2.298, 11.584, 12.419], [-6.934, 6.924, 12.034], [2.343, 6.94, 12.03], [-2.331, 2.336, 12.038], [-4.583, 4.685, 12.059], [-4.646, 9.22, 12.068], [-9.28, 4.67, 12.065], [0.009, 4.64, 12.082], [0.05, 9.229, 12.063], [1.642, 10.604, 15.628], [-1.906, 5.268, 15.649], [-4.398, 3.862, 15.681], [-0.835, 9.186, 15.683], [-3.34, 7.776, 15.637], [-5.808, 6.343, 15.632], [-8.312, 4.924, 15.678], [-2.265, 11.678, 15.412], [-4.758, 10.252, 15.679], [-7.244, 8.846, 15.652], [-0.475, 2.794, 15.654], [-6.17, 12.758, 15.64], [0.569, 6.7, 15.649], [-1.018, 0.832, 17.648], [0.047, 4.747, 17.654], [-2.442, 3.318, 17.643], [1.112, 8.663, 17.649], [-1.382, 7.234, 17.644], [-3.868, 5.812, 17.647], [-6.354, 4.377, 17.629], [-0.323, 11.148, 17.628], [-2.796, 9.74, 17.628], [-5.282, 8.304, 17.649], [-7.768, 6.881, 17.642], [-4.204, 12.213, 17.629], [-6.71, 10.798, 17.643], [1.647, 10.614, 19.644], [-1.908, 5.28, 19.644], [-4.397, 3.858, 19.644], [-0.842, 9.191, 19.644], [-3.331, 7.769, 19.644], [-5.819, 6.347, 19.644], [-8.308, 4.925, 19.644], [-2.264, 11.68, 19.644], [-4.753, 10.258, 19.644], [-7.242, 8.836, 19.644], [-0.486, 2.792, 19.644], [-6.175, 12.747, 19.644], [0.58, 6.702, 19.644], [-1.02, 0.836, 21.639], [0.047, 4.747, 21.639], [-2.442, 3.325, 21.639], [1.114, 8.658, 21.639], [-1.375, 7.236, 21.639], [-3.864, 5.814, 21.639], [-6.353, 4.392, 21.639], [-0.308, 11.147, 21.639], [-2.797, 9.725, 21.639], [-5.286, 8.302, 21.639], [-7.775, 6.88, 21.639], [-4.219, 12.214, 21.639], [-6.708, 10.791, 21.639]]}, "notes_on_the_results": {"warnings": ["The ceramic's top, from which the height is taken, is at its highest Br, and 0.34 Å above the bare face's. Of the atoms in its outer 1 Å, 1 of 5 Br has risen by 0.36 Å. The rest have kept their heights within 0.1 Å."]}, "run_times": ["search of a film's placings with PET-MAD (82 atoms): 53 s on 16 vCPUs (AMD EPYC).", "r²SCAN+rVV10 relaxation of a slab, 5 runs (30 to 82 atoms): 28 to 88 s each on 16 vCPUs (AMD EPYC).", "r²SCAN+rVV10 relaxation of a joined cell (82 atoms): 140 s on 16 vCPUs (AMD EPYC).", "r²SCAN+rVV10 relaxation of a bare slab, 2 runs (30 atoms): 25 to 31 s each on 16 vCPUs (AMD EPYC, Intel Xeon).", "r²SCAN+rVV10 relaxation of a bare film in the DFT code, 2 runs (52 atoms): 27 to 37 s each on 16 vCPUs (AMD EPYC).", "r²SCAN+rVV10 single point of a crystal (2 atoms): 4 s on 16 vCPUs (AMD EPYC).", "HSE06 single point of a crystal (2 atoms): 8 s on 16 vCPUs (AMD EPYC).", "r²SCAN+rVV10 single point of a joined cell (82 atoms): 10 s on 16 vCPUs (AMD EPYC)."]}